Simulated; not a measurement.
{"property": "core-level binding energies and their shifts (XPS)", "surface": "Ru(0001), with a full layer of H in fcc hollows", "species": "O2 (oxygen), adsorbed whole. 1 of its O is bonded to 1 Ru of the surface; 1 of its O is bonded to 2 Ru of the surface. Within the slab 3 Ru–H bonds opened and 1 Ru–H bond formed.", "structure_from": "r²SCAN+rVV10 in our DFT code relaxed it, after a search with a learned potential. It's the lowest structure found in which the adsorbate stays whole, but the search also met a lower product of a reaction. In that functional it lies at -0.64 eV from the clean slab and the free adsorbate.", "series": ["Core levels after adsorption of light diatomic gases on Ru(0001), with a full layer of H in fcc hollows, changing the molecule", "Core levels after adsorption of oxidants on Ru(0001), with a full layer of H in fcc hollows, changing the oxidant", "Core levels after adsorption of O2 on Ru(0001), changing how the surface is ended"], "slab": "The slab was cut from the bulk crystal, with 4 atomic layers. The lowest 2 are held at the bulk's places. Here its cell has 64 Ru, 16 H and 2 O in all, on 1.01 nm², which makes 0.99 of the added species per nm².", "definition": "A binding energy is the energy that takes one electron out of that atom's core shell, with the other electrons relaxed and the nuclei held, as in the main line of an X-ray photoelectron spectrum (XPS). It counts from the Fermi level. For a shift from a gas, the clean face's work function is added. A shift is this line less the other, so that a positive one is a higher binding energy. Its initial-state part is the change in the depth of the shell's Kohn–Sham level without a hole, and its final-state part is the rest, which is negative where the hole is better screened. Satellites, multiplets and vibrations are left out.", "method": "Plane-wave PAW DFT in VASP 6.6.1, in r²SCAN, RPBE and PBEsol, all on that one structure, with a cutoff of 450 eV, real-space projectors, Gaussian smearing of 0.15 eV, a shifted 3×3 mesh, and the Coulomb kernel cut off across the vacuum. The PAW files are Ru, H and O. Each energy is the difference of two self-consistent total energies, with and without the hole (ΔSCF). The hole is spherical and has no spin, and the rest of the core is frozen. The runs have no spin. The electron goes to the Fermi level. Our own classical correction, for a charge and its mirror image with the calculated dipole, takes out the repulsion of the hole's periodic images. Charges are Bader's, from critic2, and count the hole's own. They're only a rough guide to a shift, since a hole makes its atom's basin swell, and the border between two atoms of one element moves easily. So a species' gain of Bader electrons overstates what the hole draws from the slab, most of all where its atom is bonded to the surface. A bond here is a distance within about 0.4 Å of the sum of two covalent radii.", "scale": "The calculation gives only differences, so each functional is made to match one measured line of each element, which no shift depends on: O 1s at 539.9 eV in H2O gas (as given by Ozaki et al., 2016); Ru 3d5/2 at 280 eV from the Fermi level in ruthenium (as given by the X-Ray Data Booklet).", "known_errors": "Our lab check was on faces of metals, clean and with atoms or small molecules. r²SCAN missed 19 measured shifts of the substrate's own top atoms by 0.07 eV on average, or 20% of their mean size (RPBE by 0.06 eV and PBEsol by 0.06 eV), and by 0.1 at most, and had the right sign in 15 of the 15 of 0.2 eV or more. It missed 34 binding energies by 0.20 eV on average, or 0.05% (RPBE by 0.26 eV and PBEsol by 0.27 eV), and by 0.7 at most. In a change of those from one species or surface to another it missed by 0.29 eV, or 23% of the changes' mean size. That met our own marks. On the molecules by which we chose the PAW files, r²SCAN's shifts differed on average from those of all-electron PySCF, whose whole core relaxes, by 0.03 eV for O (2%; 8 molecules; 0.05 eV in the final-state part alone) and 0.34 eV for Ru (5%; 3 molecules; 0.07 eV in the final-state part alone). In tests on Al, Cu or Ru, a line moved by 0.02 eV on average and 0.07 at most with the holes twice as far apart, at the same coverage (6 holes, in PBEsol); by 0.01 eV on average and 0.02 at most with a finer k-mesh (6 holes, in PBEsol); by 0.04 eV on average and 0.14 at most with a cutoff of 600 eV and exact projectors (6 holes, in r²SCAN). At the top of a tall species the holes' distance moved one by 0.11 eV. No thicker slab of a metal was tested. No shift of a surface species from a free molecule was checked against measurements, and such a one also has the error of the face's vacuum level. The lines are for this coverage, and include the field of the species in the other cells. In three PBEsol tests outside metals, a quarter of the coverage moved a line by 0.14 to 0.37 eV, or 14 to 27% of the species' change to the vacuum level. A line also depends on its structure: bonds 0.02 Å shorter moved one molecule's Hf 4f by 0.22 eV.", "substrate": {"about": "Its own lines are of a hole in a supercell of 96 atoms of the bulk crystal, at the slab's calculated lattice. The scales' crystals have lattices of their own, so even a pure metal's line can differ a little from the one that sets its scale.", "binding_energy_eV": {"Ru 3d5/2": {"r²SCAN": 279.99, "RPBE": 280.0, "PBEsol": 279.99}}, "clean_face's_work_function_eV": {"r²SCAN": 5.0, "RPBE": 4.84, "PBEsol": 5.03}, "work_function_with_the_species_in_r²SCAN_eV": 5.29}, "lines": [{"line": "O 1s", "atom": "O1", "which_is": "O in O2, bonded to O, and to 2 Ru of the surface", "atoms_like_it_with_itself": 1, "bond_lengths_ang": {"O": [1.4], "surface Ru": [2.11, 2.12]}, "height_over_the_clean_face's_outermost_heavy_atom_ang": 1.7, "binding_energy_eV": {"r²SCAN": 531.26, "RPBE": 531.4, "PBEsol": 531.63}, "shifts": [{"from": "free H2O's O bonded to 2 H", "eV": {"r²SCAN": -3.64, "RPBE": -3.66, "PBEsol": -3.24}, "initial-state_part_in_r²SCAN_eV": 2.7, "final-state_part_in_r²SCAN_eV": -6.34}], "in_r²SCAN": {"bader_charge_without_and_with_the_hole_e": [-0.43, -0.34], "species'_gain_of_bader_electrons_with_the_hole": 0.82, "correction_for_the_hole's_images_already_included_eV": 0.0}}, {"line": "O 1s", "atom": "O2", "which_is": "O in O2, bonded to O, and to Ru of the surface", "atoms_like_it_with_itself": 1, "bond_lengths_ang": {"O": [1.4], "surface Ru": [2.02]}, "height_over_the_clean_face's_outermost_heavy_atom_ang": 1.9, "binding_energy_eV": {"r²SCAN": 530.35, "RPBE": 530.47, "PBEsol": 530.66}, "shifts": [{"from": "free H2O's O bonded to 2 H", "eV": {"r²SCAN": -4.55, "RPBE": -4.59, "PBEsol": -4.21}, "initial-state_part_in_r²SCAN_eV": 1.53, "final-state_part_in_r²SCAN_eV": -6.08}], "in_r²SCAN": {"bader_charge_without_and_with_the_hole_e": [-0.38, -0.29], "species'_gain_of_bader_electrons_with_the_hole": 0.8, "correction_for_the_hole's_images_already_included_eV": 0.0}}, {"line": "Ru 3d5/2", "atom": "Ru3", "which_is": "surface Ru bonded to 2 H and 9 Ru, and to O of the species", "atoms_like_it_with_itself": 3, "bond_lengths_ang": {"H": [1.87, 1.88], "Ru": "2.56 to 2.76", "species O": [2.11]}, "height_over_the_clean_face's_outermost_heavy_atom_ang": 0.0, "binding_energy_eV": {"r²SCAN": 279.97, "RPBE": 279.97, "PBEsol": 279.95}, "shifts": [{"from": "the substrate's own line", "eV": {"r²SCAN": -0.02, "RPBE": -0.03, "PBEsol": -0.04}, "initial-state_part_in_r²SCAN_eV": 0.01, "final-state_part_in_r²SCAN_eV": -0.03}], "in_r²SCAN": {"bader_charge_without_and_with_the_hole_e": [0.31, -0.01], "range_of_the_like_atoms'_initial-state_shifts_from_this_one_eV": [-0.05, 0.1], "correction_for_the_hole's_images_already_included_eV": 0.0}}, {"line": "Ru 3d5/2", "atom": "Ru4", "which_is": "surface Ru bonded to 4 H and 9 Ru", "atoms_like_it_with_itself": 1, "bond_lengths_ang": {"H": [1.59, 1.78, 1.8, 1.8], "Ru": "2.70 to 2.76"}, "height_over_the_clean_face's_outermost_heavy_atom_ang": 0.1, "binding_energy_eV": {"r²SCAN": 279.96, "RPBE": 279.97, "PBEsol": 279.9}, "shifts": [{"from": "the substrate's own line", "eV": {"r²SCAN": -0.03, "RPBE": -0.03, "PBEsol": -0.09}, "initial-state_part_in_r²SCAN_eV": -0.15, "final-state_part_in_r²SCAN_eV": 0.12}], "in_r²SCAN": {"bader_charge_without_and_with_the_hole_e": [0.18, -0.17], "correction_for_the_hole's_images_already_included_eV": 0.0}}], "agreement_of_the_functionals": {"shifts_whose_sign_they_agree_on": 2, "shifts_whose_sign_they_disagree_on": 0, "other_shifts_within_0.1_eV_of_zero_in_one_or_more": 2, "their_mean_span": "0.22 eV, or 11% of the shifts' mean size"}, "clean_face's_top_atoms'_binding_energies_in_r²SCAN_eV": ["Ru bonded to 3 H and 9 Ru, 0.0 Å deep: 279.77", "Ru bonded to 12 Ru, 2.1 Å deep: 280.10"], "structure": {"about": "In Å, with z along the outward normal. The atoms with lines are numbered, and the rest of the species and the slab's nearest atoms follow.", "cell_ang": [[10.788, 0.0, 0.0], [-5.394, 9.343, 0.0], [0.0, 0.0, 19.0]], "atoms": ["O1 0.00 0.00 0.00", "O2 1.18 0.70 0.26", "Ru3 -0.91 0.96 -1.65", "Ru4 3.11 -1.33 -1.60", "H 3.03 -1.27 -0.01", "H 3.21 0.21 -0.73", "H 1.74 -2.10 -0.71", "H 4.45 -2.10 -0.68", "H -0.94 2.56 -0.68", "H -2.35 0.23 -0.70", "Ru 1.73 1.02 -1.65", "Ru 0.35 -1.27 -1.66", "H 1.78 2.70 -0.70", "H -0.99 -2.15 -0.69", "Ru -0.94 -0.55 -3.80", "Ru 0.41 1.79 -3.80", "Ru -2.29 1.80 -3.79", "Ru 1.75 -0.54 -3.80", "Ru 3.10 -2.88 -3.81", "Ru 4.45 -0.54 -3.81", "Ru -2.33 -1.34 -1.71", "Ru 4.46 -3.68 -1.71", "Ru 5.82 -1.32 -1.71", "Ru 1.76 -3.69 -1.70", "Ru 4.50 1.03 -1.71", "Ru 0.40 3.37 -1.70", "Ru -3.65 1.02 -1.71", "Ru -2.29 3.35 -1.70"]}, "run_times": ["the ground state of a slab in VASP, in PBEsol and then RPBE and then r²SCAN (82 atoms): 1,002 s on 16 vCPUs (AMD EPYC).", "a core hole of a slab in VASP, in PBEsol and then RPBE and then r²SCAN, 4 runs (82 atoms): 1,123 to 1,986 s each on 16 vCPUs (AMD EPYC, Intel Xeon)."]}